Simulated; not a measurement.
{"formula": "La2YCBi", "space_group": "P4/mmm", "property": "orbital make-up of the electronic states", "method": {"name": "r²SCAN+rVV10, with Löwdin's projections of the states", "program": "our DFT code", "known_error": "In our tests on 61 crystals, our DFT code and VASP agreed within 0.05 eV on a centre and 1 point on a share nine times in ten, but another choice of orbitals often changes a share by 10 to 60% of itself, and typically moves a centre by 0.1 eV, or by 0.3 for an early metal's d and 0.7 for a metal's p."}, "notes": ["Our DFT code projects the states on free atoms' orbitals, made orthogonal by Löwdin's method, and our own script averages over energy, so counts and shares are approximate.", "A shell's centre is the mean energy of the middle 80% of its filled states, over all its element's atoms, and its marks are the means around their 10% and 90% points. Its count includes its share of the bonds, so a formally empty shell has one too.", "Densities of states are of both spins, and are converged to about 5%, except beside narrow peaks and in dips. Those at the Fermi level are averaged over about 0.1 eV, so beside a steep edge they take in its tail.", "The rest of the states lies in shells that aren't named, such as most elements' outer s, or in no orbital, as between the atoms. Most metals' empty p shells aren't projected on, so their neighbours' counts and shares take in part of that weight.", "The d shells of La and Y are wide enough to take in part of the neighbours' states, so their weight in the filled states and at the Fermi level can be too high.", "The f shell of La is empty in the free atom, so its count is mixed in from other states, and its weight in the filled states and at the Fermi level depends much on the projection.", "These states are calculated without spin–orbit coupling, which would split Bi 6p."], "values": {"filled_shells": {"La 5d": {"electrons_per_atom": 2.2, "centre_eV": null, "lower_mark_eV": null, "upper_mark_eV": -0.3}, "La 4f": {"electrons_per_atom": 0.2, "centre_eV": -1.71, "lower_mark_eV": -4.8, "upper_mark_eV": -0.2}, "Y 4d": {"electrons_per_atom": 1.8, "centre_eV": null, "lower_mark_eV": null, "upper_mark_eV": -0.2}, "C 2p": {"electrons_per_atom": 3.2, "centre_eV": -2.22, "lower_mark_eV": -3.5, "upper_mark_eV": -1.1}, "Bi 6s": {"electrons_per_atom": 1.6, "centre_eV": -11.31, "lower_mark_eV": -11.4, "upper_mark_eV": -11.2}, "Bi 6p": {"electrons_per_atom": 3.6, "centre_eV": -2.98, "lower_mark_eV": -3.9, "upper_mark_eV": -2.3}}, "states_at_the_fermi_level_per_eV_per_atom": 0.65, "mean_states_per_eV_per_atom_in_ranges_from_the_fermi_level": {"−1.5 to 0 eV": 0.44, "−0.3 to 0 eV": 0.6, "0 to 0.3 eV": 0.79, "0 to 1.5 eV": 1.05}, "shares_at_the_fermi_level_percent": {"La 5d": 50, "Y 4d": 27, "La 4f": 7, "C 2p": 5, "Bi 6p": 3, "Bi 6s": 1, "the rest": 7}, "states_at_the_fermi_level_per_eV_per_atom_of_its_element": {"La 5d": 0.81, "La 4f": 0.12, "Y 4d": 0.86, "C 2p": 0.18, "Bi 6s": 0.024, "Bi 6p": 0.093}}, "structure": {"cell": {"a": 5.219, "c": 4.909}, "sites": [["La", "2e", 0, 0.5, 0.5], ["Y", "1a", 0, 0, 0], ["C", "1b", 0, 0, 0.5], ["Bi", "1c", 0.5, 0.5, 0]], "relaxed_in": "r²SCAN+rVV10", "starting_structure": "a calculated one from the Alexandria database"}, "ground_state": {"method": "r²SCAN+rVV10", "program": "our DFT code", "energy_above_hull_meV_per_atom": 99, "magnetic_order": "none"}, "notes_on_the_results": {"notes": ["Part of La 5d lies far down, among the s bands, which pull its lower mark down to −7.1 eV, and can pull its centre too, which comes out at −2.27 eV, so neither is given as a value.", "Part of Y 4d lies far down, among the s bands, which pull its lower mark down to −6.9 eV, and can pull its centre too, which comes out at −2.09 eV, so neither is given as a value.", "Energies are from the Fermi level, and states are counted down to −12 eV, or −17 for La 5d, Y 4d, C 2p, Bi 6s and Bi 6p. A shell may have gaps between its marks, so its centre is a mean and needn't be a level. Weight in a distant band can pull a mark far out, and the centre too.", "Within 1.5 eV of the Fermi level the density of states, per eV and atom and averaged over about 0.1 eV, is highest (1.47) at +0.90 eV. Within 1.5 eV of the Fermi level it is lowest (0.24) at −0.85 eV."]}, "run_times": {"this_property": ["Our DFT code, r²SCAN+rVV10 single point with density of states (5 atoms, 7×7×7 k-mesh, 2,366-point k-mesh for the density of states): 9 s on 16 vCPUs (AMD EPYC)."]}}